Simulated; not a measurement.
{"formula": "Ta4GaP", "space_group": "P4/mcc", "property": "plasma frequency and Fermi velocity", "method": {"name": "r²SCAN", "program": "The DFT code and BoltzTraP2 26.3.1", "known_error": "In our tests on 28 metals, its plasma frequencies missed the measured ones by 13% in the median and were mostly too high, most of all in the magnets Fe and FeSn, at 1.7 and 2.6 times the measured."}, "notes": ["BoltzTraP2 interpolated the bands from 4686 irreducible k-points. The sums over the Fermi surface are at 300 K, without spin–orbit coupling. The plasma frequency is Drude's, unscreened. All electrons are taken to have one mean free path λ, which isn't calculated. Correlations that make electrons heavier are left out."], "structure": {"cell": {"a": 6.138, "c": 5.121}, "sites": [["Ta", "8m", 0.1732, 0.3487, 0], ["Ga", "2a", 0, 0, 0.25], ["P", "2c", 0.5, 0.5, 0.25]], "relaxed_in": "r²SCAN", "starting_structure": "a calculated one from the Alexandria database"}, "values": {"plasma_frequency_eV": 2.54, "rms_fermi_velocity_1e5_m_per_s": 2.9, "resistivity_times_mean_free_path_1e-16_ohm_m2": 24.3, "lowest_plasma_frequency_eV": 2.52, "highest_plasma_frequency_eV": 2.55, "resistivity_times_mean_free_path_along_best_axis_1e-16_ohm_m2": 23.2, "resistivity_times_mean_free_path_along_worst_axis_1e-16_ohm_m2": 27.0}, "ground_state": {"method": "r²SCAN", "program": "dft", "energy_above_hull_meV_per_atom": 50, "magnetic_order": "none"}, "notes_on_the_results": {"notes": ["The plasma frequency is 2.55 eV in the ab plane and 2.52 along c, with a root mean square of 2.54. On their own k-mesh, these sums have 0.47 states per eV and atom at the Fermi level.", "The resistivity times λ is 23.2 × 10⁻¹⁶ Ω m² in the ab plane and 27.0 along c, with a harmonic mean of 24.3.", "The remaining notes are on the crystal's structure and ground state.", "Spin–orbit coupling takes the ground state's density of states at the Fermi level from 0.48 to 0.37 per eV per atom."]}, "run_times": {"this_property": ["r²SCAN single point with band energies (12 atoms, 250 k-points, bands at 54 k-points): 19 s on 4 vCPUs (AMD EPYC).", "r²SCAN single point with band energies, 13 runs (12 atoms, 250 k-points): from 10 s (bands at 273 k-points) to 42 s (bands at 1,562 k-points) on 16 vCPUs (AMD EPYC), summing to 4.9 min.", "BoltzTraP2, band interpolation and Boltzmann transport, 5 runs (12 atoms, 7 bands): from 5 s (120 irreducible k-points) to 38 s (1,716 irreducible k-points) on 4 vCPUs (Intel Xeon), summing to 66 s.", "BoltzTraP2, band interpolation and Boltzmann transport (12 atoms, 7 bands, 4,686 irreducible k-points): 3.5 min on 32 vCPUs (AMD EPYC).", "Together these used 3.2 vCPU-hours."]}}